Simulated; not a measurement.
{"formula": "Sc6GeTe5", "space_group": "C2/m", "property": "Bader charges", "method": {"name": "r²SCAN, with Bader's analysis of the density", "program": "our DFT code", "known_error": "In our tests on over 100 crystals, our DFT code's and VASP's mean charges of an element differed by 0.01 e in the median, and by about 0.3 e at most, in perchlorates, where our DFT code's match a calculation with all the electrons."}, "notes": ["A Bader charge is not an oxidation state: in a salt it's usually smaller, and in an alloy it also counts how the atoms share the space.", "Our own script averages the atoms' charges, and gives any maximum of the density on a bond between two like atoms of a non-metal or metalloid to those atoms.", "Electrons between the atoms, as in an electride, count as an atom's unless the density has a maximum there.", "The values leave out spin–orbit coupling."], "structure": {"cell": {"a": 7.162, "b": 12.394, "c": 7.142, "beta": 109.48}, "sites": [["Sc", "4i", 0.222, 0, 0.7648], ["Sc", "8j", 0.2266, 0.1512, 0.2292], ["Ge", "2a", 0, 0, 0], ["Te", "2d", 0, 0.5, 0.5], ["Te", "4g", 0, 0.335, 0], ["Te", "4h", 0, 0.1746, 0.5]], "relaxed_in": "r²SCAN", "starting_structure": "a calculated one from the Alexandria database"}, "values": {"mean_charges_e": {"Sc": 1.54, "Ge": -2.21, "Te": -1.41}, "mean_basin_volumes_Å3": {"Sc": 12.5, "Ge": 32.8, "Te": 38.2}}, "ground_state": {"method": "r²SCAN", "program": "our DFT code", "energy_above_hull_meV_per_atom": 14, "magnetic_order": "none"}, "run_times": {"this_property": ["Our DFT code, r²SCAN single point with Bader charges (12 atoms, 288 k-points): 24 s on 16 vCPUs (AMD EPYC)."]}}